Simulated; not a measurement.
{"formula": "ScNiRhAl", "space_group": "F-43m", "property": "Bader charges", "method": {"name": "r²SCAN, with Bader's analysis of the density", "program": "our DFT code", "known_error": "In our tests on over 100 crystals, our DFT code's and VASP's mean charges of an element differed by 0.01 e in the median, and by about 0.3 e at most, in perchlorates, where our DFT code's match a calculation with all the electrons."}, "notes": ["A Bader charge is not an oxidation state: in a salt it's usually smaller, and in an alloy it also counts how the atoms share the space.", "Our own script averages the atoms' charges, and gives any maximum of the density on a bond between two like atoms of a non-metal or metalloid to those atoms.", "Electrons between the atoms, as in an electride, count as an atom's unless the density has a maximum there."], "caution": "The crystal's structure or ground state is in some doubt; see the notes after the results.", "values": {"mean_charges_e": {"Sc": 1.55, "Ni": -0.98, "Rh": -2.03, "Al": 1.46}, "mean_basin_volumes_Å3": {"Sc": 9.5, "Ni": 16.4, "Rh": 23.1, "Al": 8.2}}, "structure": {"cell": {"a": 6.114}, "sites": [["Sc", "4a", 0, 0, 0], ["Ni", "4c", 0.25, 0.25, 0.25], ["Rh", "4d", 0.75, 0.75, 0.75], ["Al", "4b", 0.5, 0.5, 0.5]], "relaxed_in": "r²SCAN", "starting_structure": "a calculated one from the Open Quantum Materials Database"}, "ground_state": {"method": "r²SCAN", "program": "our DFT code", "energy_above_hull_meV_per_atom": 50, "magnetic_order": "none", "kind_of_order_is_decided_in_this_method": false}, "notes_on_the_results": {"notes": ["The remaining notes are on the crystal's structure and ground state.", "The magnetic order is undecided, since the lowest states are too close to rank with confidence."]}, "run_times": {"this_property": ["Our DFT code, r²SCAN single point with Bader charges (4 atoms, 15×15×15 k-mesh): 15 s on 4 vCPUs (AMD EPYC)."]}}